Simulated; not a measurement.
{"formula": "ZnGa2S4", "space_group": "I-4", "property": "relaxed structure and ground state", "method": {"name": "r²SCAN+rVV10", "program": "dft", "in_general": "The crystal is relaxed with density functional theory in a plane-wave PAW code, using r²SCAN+rVV10, with spin. That is r²SCAN, a meta-GGA functional, with the nonlocal rVV10 term for dispersion forces. DFT starts from a learned potential's guess (PET-MAD or PET-OMat) where that lies near the starting structure, and from the starting structure too where the guess goes far. A few collinear magnetic orders are tried wherever a moment survives, and the relaxation keeps the starting symmetry unless such an order lowers it. All this is at 0 K, for perfectly ordered crystals, without zero-point energy, spin–orbit coupling or a Hubbard U."}, "structure": {"cell": {"a": 5.276, "c": 10.345}, "sites": [["Zn", "2a", 0, 0, 0], ["Ga", "2b", 0, 0, 0.5], ["Ga", "2c", 0, 0.5, 0.25], ["S", "8g", 0.2386, 0.2532, 0.6311]], "relaxed_in": "r²SCAN+rVV10", "starting_structure": "a calculated one from the Materials Project", "before_relaxation": {"space_group": "I-4", "cell": {"a": 5.309, "c": 10.415}, "sites": [["Zn", "2a", 0, 0, 0], ["Ga", "2b", 0, 0, 0.5], ["Ga", "2c", 0, 0.5, 0.25], ["S", "8g", 0.2409, 0.2506, 0.6301]]}}, "values": {"volume_Å3_per_atom": 20.57, "density_g_per_cm3": 3.84, "formation_energy_eV_per_atom": -0.893, "cohesive_energy_eV_per_atom": 3.76, "band_gap_eV": 2.95, "least_direct_gap_eV": 2.95, "magnetic_order": "none"}, "notes_on_the_results": {"notes": ["Relaxed ZnGa₂S₄: space group I-4, 7 atoms in the primitive cell, 20.57 Å³ per atom, 3.84 g/cm³", "Neighbours: Zn has 4 S at 2.33 Å [ZnS₄ tetrahedron]. Ga1 has 4 S at 2.28 Å [GaS₄ tetrahedron]. Ga2 has 4 S at 2.28 Å [GaS₄ tetrahedron, angles 107 to 115°]. S has 2 Ga at 2.28 Å and 1 Zn at 2.33 Å. The shortest Zn–Ga distance is 3.69 Å and Ga–Ga 3.69 Å.", "Formation energy: −0.893 eV per atom, from hcp Zn (space group P6_3/mmc), α-Ga (space group Cmce) and orthorhombic S₈ (space group Fddd).", "Magnetism: no moments survive from a start with parallel spins.", "Band gap (r²SCAN+rVV10): 2.95 eV, direct, at Γ."]}, "run_times": {"this_calculation": ["r²SCAN+rVV10 single point, 2 runs (7 atoms): 10 s (75 k-points, spin-polarised) and 20 s (245 k-points) on 4 vCPUs (Intel Xeon).", "r²SCAN+rVV10 relaxation (7 atoms, 75 k-points, 5 steps): 28 s on 4 vCPUs (Intel Xeon).", "r²SCAN+rVV10 single point with band energies, 2 runs (7 atoms, 75 k-points): 7 s (bands at 28 k-points) and 13 s (bands at 80 k-points) on 4 vCPUs (Intel Xeon 6975P-C).", "Together these used 5.2 vCPU-minutes."]}}